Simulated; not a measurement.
{"property": "capture of carriers at a defect's level", "host": "Hf₀.₅Zr₀.₅O₂ in hafnia's polar orthorhombic form, with Hf and Zr in alternate (001) planes", "formula": "HfZrO4", "space_group": "Pc", "defect": "an interstitial H next to an interstitial H", "symbol": "H_i–H_i", "level": "(-1/-2)", "method": "Every value is calculated by DFT, and not measured, in our plane-wave PAW DFT code. Each is under its method's name: the screened hybrid HSE06; DD-r²SCAN, which is r²SCAN with a share of 1/ε∞ = 0.205 of unscreened exact exchange; the middle-range hybrid HISS; or plain r²SCAN, whose gap is too narrow. The cell has 144 sites, on r²SCAN's lattice, with one mean-value k-point and smooth cutoffs centred on 510 eV (HSE06 and HISS) and 540 eV (DD-r²SCAN and r²SCAN). Each charge's start came from a search of many sites, shapes and spins in r²SCAN and HSE06, on an earlier build. HSE06 relaxed those starts. To find two states that a downhill path joins, one charge's structure is then given the other charge and relaxed. Each method relaxed both states at those spins, and followed each along the line through the minima, with closed shells kept unpolarised. Lower electronic states were searched for at both minima's structures, and not at the other points. The points take a looser SCF tolerance than the default, which moved a test's energy by under 0.2 meV. Where the carrier leaves its orbital on the defect, the difference of the two curves is extended as a straight line. Levels have Kumagai and Oba's correction (Phys. Rev. B 89, 195205), and count from that method's own band edges. The ions beyond the cell are added, as a second vibration that a point charge displaces, to the relaxation energies, Huang–Rhys factors, light, barriers and cross-sections. Cross-sections follow Alkauskas, Yan and Van de Walle (Phys. Rev. B 90, 075202), on each method's anharmonic curves. All take HSE06's electron–phonon coupling with the bands within 26 meV of the edge, uncorrected for the cell's charge, and a point charge's Sommerfeld factor at HSE06's harmonic mean mass. That analysis is by our own code. There is no spin–orbit coupling, dispersion term, vibrational entropy or narrowing of the gap by vibrations.", "lab_check": {"result": "This kind missed most of the marks that were set before it was compared with measurements. Only its levels passed. The figures are HSE06's, mostly for Si, Ge and GaN, and no gate oxide or silicon nitride was checked.", "levels": "Passed in HSE06 and DD-r²SCAN, and missed in the other two. 55 of 57 were found, and missed by 0.13 eV on average (10% of the gap), and by up to 0.67. DD-r²SCAN's missed by 0.13, HISS's by 0.18 and r²SCAN's by 0.28. Differences within a host missed by 0.14 eV, which is 90% of their mean size, though those over 0.2 eV had the right sign in 93% of pairs. The only three in oxides (Ga₂O₃ and ZnO) were all about 0.4 eV too shallow (34 to 71% of their depth). HSE06's gaps of GaN and AlN are 8% too narrow, and the other hybrids' 5 to 16% too wide. Oxides' gaps may be further off.", "relaxation_energies": "Missed. 20 were too large by 0.17 eV on average (53% of the measured mean), as an offset and not a factor, and the other hybrids' were larger still. In GaN about 0.07 eV of that comes from how the measured ones are defined. Changes within a host were good to 28%, and those over 0.1 eV had the right sign in 96% of pairs. Ten phonon energies were 37% too low, largely as they leave out the ions beyond the cell.", "light": "Missed. All 16 energies were too low, by 0.45 eV on average (17%; DD-r²SCAN's missed by 12% and HISS's by 11%) and by up to 1.3 in ZnO, though changes over 0.2 eV within a host all had the right sign. Ten widths in GaN were within 11% on average, but their order was unreliable.", "cross_sections": "Missed badly. 30 of 44 got a value. The 16 that release under three times their relaxation energy were off by a median factor of 10, and by up to 10⁵. The other 14 were off by a median factor of about 6,000, and by up to 10¹⁰ or more, nearly all too low, as were all 7 at attractive centres.", "barriers": "Missed. The cross-sections' own had a value for only 11, which missed by 0.02 eV on average, or as much as their size. Of the 16 classical barriers on the curves, 8 were under 0.1 eV, and the rest were 0.12 to 2.3 eV. So a high barrier or a small cross-section here doesn't show that the real capture is slow."}, "known_error": "A random sample, of 69 levels of 25 defects, was repeated in HSE06 in a cell about twice as large, at one k-point. In gaps over 2 eV the levels moved by 0.3% of the gap on average, the relaxation energies by 1.5% of their mean and the barriers by 5% of theirs. In narrower gaps those were 1.3%, 7% and 27%, the last mostly in a few cases. Cross-sections typically moved under twofold, but at worst by over 10⁵ (in Ge). By the later, fuller set of those repeats, about one in nine distances between the minima, and one in seven Huang–Rhys factors, moved by 10% or more. Searching 26 crossings in all coordinates changed their barriers by about 20% of their mean, and lowered 5 by over 0.1 eV. In a small cell, VASP's HSE06 repeated 172 sums of the two relaxation energies to 0.3% of their mean in the wider gaps, and to 0.5% in the narrower. In one more it ended in another electronic state, and was 55% higher. A barrier that rests on an extended curve is rough. Searching 61 defects again, with three times the random moves, found a lower state at 7 of their 183 stable charges (4%).", "definitions": "Q is the mass-weighted distance along the straight line from the higher charge's minimum (x = 0) to the lower's (x = 1). A charge's relaxation energy is its energy at the other's structure above its own minimum. Its phonon energy is from the cell's curvature along Q about that minimum, and its Huang–Rhys factor counts the phonons in its relaxation. A barrier on the curves is the least classical energy at which the two states meet, with the carrier at its band's edge. Tunnelling or a crossing off the line can make a real activation energy far lower, and a repulsive centre's field adds to it. Marcus's is (released − λ)²/4λ, for the mean relaxation energy λ, where the two are within twofold. A capture is inverted if it releases more than the final charge's relaxation energy. Light's energies are vertical ones, between the level and that band's edge. They're given where they lie in the gap and both charges keep the carrier on the defect, and don't show that it glows. A width is at half height, for a Gaussian. It takes one vibration along the line for all those in the cell, and so is narrower than they would give wherever soft and stiff ones both take part. A cross-section is for direct capture by many phonons alone, into one final structure, and is the coefficient over √(3kT/m), with the density-of-states mass. It leaves out capture through excited or hydrogen-like states, other vibrations, Auger capture and light, so a real one can be far larger. The carrier is taken to be in its band, though many oxides trap holes by themselves. A host's atom between the sites, with an empty site beside it, has sometimes just swung aside by about 1 Å, with its bonds whole. A small v is a vacancy.", "notes_with_values_in_HSE06_unless_they_name_another_method": ["In this host HSE06 traps a hole with no defect, about 0.35 eV from its band's edge. So a defect binds one only by as much as its level is deeper than that.", "Some of these results are doubtful; see the notes after them."], "band_gap_eV": {"HSE06": 5.62, "DD-r²SCAN": 6.33, "HISS": 6.49, "r²SCAN": 4.47}, "level_above_valence_band_eV": {"HSE06": 3.72, "DD-r²SCAN": 4.1, "HISS": 4.38, "r²SCAN": 2.99}, "distance_between_the_minima_u½Å": {"HSE06": 5.53, "DD-r²SCAN": 5.62, "HISS": 6.08, "r²SCAN": 5.49}, "longest_move_of_an_atom_Å": {"HSE06": 0.71, "DD-r²SCAN": 0.77, "HISS": 0.88, "r²SCAN": 0.69}, "part_of_each_relaxation_energy_from_ions_beyond_the_cell_eV": 0.29, "states": [{"charge": -1, "net_spin_μB": 1, "structure_in_HSE06": "One H lies between the sites, with 1 H at 0.81 Å, 5 O at 2.02 to 2.41 Å, 1 Zr at 2.10 Å and 1 Hf at 2.31 Å. One H lies between the sites, with 1 H at 0.81 Å, 5 O at 2.04 to 2.41 Å, 1 Hf at 2.18 Å and 1 Zr at 2.22 Å. Those two atoms are 0.81 Å apart. Of the host's other atoms, these have drawn together: Hf–O from 3.28 to 2.58 Å.", "relaxation_energy_eV": {"HSE06": 2.33, "DD-r²SCAN": 2.43, "HISS": 2.64, "r²SCAN": 2.21}, "phonon_energy_meV": {"HSE06": 28, "DD-r²SCAN": 28, "HISS": 27, "r²SCAN": 29}, "Huang_Rhys_factor": {"HSE06": 76.0, "DD-r²SCAN": 81.0, "HISS": 92.0, "r²SCAN": 69.0}}, {"charge": -2, "net_spin_μB": 0, "structure_in_HSE06": "One H lies between the sites, with 1 H at 1.57 Å, 2 Zr at 1.82 to 1.87 Å and 3 O at 2.02 to 2.15 Å. One H lies between the sites, with 1 H at 1.57 Å, 1 Hf at 1.97 Å, 2 Zr at 1.99 to 2.08 Å and 4 O at 2.09 to 2.35 Å. Those two atoms are 1.57 Å apart. Of the host's other atoms, these have drawn together: Hf–O from 3.28 to 2.59 Å.", "relaxation_energy_eV": {"HSE06": 1.95, "DD-r²SCAN": 2.08, "HISS": 2.49, "r²SCAN": 1.72}, "phonon_energy_meV": {"HSE06": 34, "DD-r²SCAN": 36, "HISS": 39, "r²SCAN": 34}, "Huang_Rhys_factor": {"HSE06": 52.0, "DD-r²SCAN": 54.0, "HISS": 60.0, "r²SCAN": 46.0}}], "electron_capture": {"reaction": "H_i–H_i(-1) + e⁻ → H_i–H_i(-2)", "centre": "repulsive", "energy_released_eV": {"HSE06": 1.9, "DD-r²SCAN": 2.23, "HISS": 2.12, "r²SCAN": 1.47}, "barrier_on_the_curves_eV": {"HSE06": 0.0, "DD-r²SCAN": 0.01, "HISS": 0.05, "r²SCAN": 0.03}, "Marcus's_barrier_eV": {"HSE06": 0.01, "DD-r²SCAN": 0.0, "HISS": 0.02, "r²SCAN": 0.03}, "emitted_light_eV": {"DD-r²SCAN": 0.15}, "absorbed_light_that_frees_the_carrier_eV": {"HSE06": 4.23, "DD-r²SCAN": 4.66, "HISS": 4.76, "r²SCAN": 3.68}, "direct_multiphonon_cross_section_at_300_K_cm²": {"HSE06": 6.8e-15, "DD-r²SCAN": 5.3e-15, "HISS": 1.7e-15, "r²SCAN": 3.4e-15}, "its_range_among_the_hybrids_in_decades": 0.6, "in_HSE06": {"coupling_eV_per_u½Å": 0.066, "coupling_taken_at": "H_i–H_i(-2)", "Sommerfeld_factor_at_300_K": 0.015, "coefficient_at_300_K_cm³_per_s": 5.9e-08, "cross_section_cm²": {"150 K": 2.3e-15, "450 K": 9.9e-15}, "its_activation_energy_near_300_K_eV": 0.03}}, "hole_capture": {"reaction": "H_i–H_i(-2) + h⁺ → H_i–H_i(-1)", "centre": "attractive", "energy_released_eV": {"HSE06": 3.72, "DD-r²SCAN": 4.1, "HISS": 4.38, "r²SCAN": 2.99}, "Marcus's_barrier_eV": {"HSE06": 0.29, "DD-r²SCAN": 0.38, "HISS": 0.32, "r²SCAN": 0.14}, "emitted_light_eV": {"HSE06": 1.39, "DD-r²SCAN": 1.67, "HISS": 1.74, "r²SCAN": 0.79}, "its_width_at_0_K_eV": {"HSE06": 0.57, "DD-r²SCAN": 0.58, "HISS": 0.61, "r²SCAN": 0.54}, "absorbed_light_that_frees_the_carrier_eV": {"DD-r²SCAN": 6.18}, "doubts_on_the_cross_section": "With the coupling at H_i–H_i(-2) instead, HSE06 gives 1.5e-20 cm². An attractive centre often captures much faster through its hydrogen-like states. A value over 1.7e-14 cm² passes what s-wave scattering allows at 300 K, so it only shows that the capture is very fast.", "direct_multiphonon_cross_section_at_300_K_cm²": {"HSE06": 1.2e-16, "DD-r²SCAN": 2.1e-18, "HISS": 2.1e-18, "r²SCAN": 7.1e-14}, "its_range_among_the_hybrids_in_decades": 1.8, "in_HSE06": {"coupling_eV_per_u½Å": 0.049, "coupling_taken_at": "H_i–H_i(-1)", "Sommerfeld_factor_at_300_K": 18.0, "coefficient_at_300_K_cm³_per_s": 9e-10, "cross_section_cm²": {"150 K": 4.7e-17, "450 K": 4.1e-16}, "its_activation_energy_near_300_K_eV": 0.07}}, "agreement_between_methods": {"the_level_lies": {"in the gap's upper half": "HSE06, DD-r²SCAN, HISS and r²SCAN"}, "the_lower_barrier_on_the_curves_is": {"the electron's": "HSE06, DD-r²SCAN, HISS and r²SCAN"}, "the_electron's_capture_is": {"not inverted": "HSE06, HISS and r²SCAN", "inverted": "DD-r²SCAN"}, "the_hole's_capture_is": {"inverted": "HSE06, DD-r²SCAN, HISS and r²SCAN"}, "range_of_λ_among_the_hybrids_as_percent_of_its_mean": 18}, "atoms_in_HSE06": {"orbital_that_takes_the_carrier": "By Löwdin's projections at x = 0.5 and one k-point, which can make like atoms differ, it has 17% on Zr1 (mostly d), 16% on H1 (mostly s), 13% on Zr2 (mostly d), 12% on H2 (mostly s) and 10% on Zr4 (mostly d), and 2% on the half of the atoms that is furthest from the defect.", "bonds_and_near_distances_that_change_most_Å_from_-1_to_-2": ["H1–H2 0.815 → 1.574", "Zr4–H1 2.530 → 1.872", "Zr1–H2 2.637 → 2.075", "Zr3–H2 2.477 → 3.010", "Zr1–O9 2.372 → 2.902", "O1–Zr5 3.245 → 2.946"], "columns": "atom | place at x = 0, in Å from the defect's middle | move to x = 1, in Å | moments at x = 0 and 1, in μB | Bader charges likewise", "nearest_atoms": ["H1 | -0.31 0.26 0.01 | -0.69 0.11 0.12 | 0.08 0.00 | -0.07 -0.44", "H2 | 0.31 -0.26 -0.01 | 0.24 0.43 0.32 | 0.07 0.00 | -0.16 -0.51", "O1 | -0.65 1.43 1.63 | 0.08 0.08 0.27 | 0.02 0.00 | -1.37 -1.36", "O2 | 1.01 0.95 -1.50 | -0.08 0.07 -0.06 | 0.01 0.00 | -1.38 -1.37", "Zr1 | -0.09 2.32 -0.35 | -0.17 -0.31 0.14 | 0.28 0.00 | 2.57 2.55", "O3 | 1.33 -1.84 0.97 | -0.01 0.01 -0.03 | 0.04 0.00 | -1.39 -1.39", "Hf1 | 0.24 -0.36 2.17 | 0.03 0.01 0.02 | 0.03 0.00 | 2.76 2.71", "O4 | -1.41 -1.39 0.94 | 0.03 -0.07 0.01 | 0.00 0.00 | -1.39 -1.37", "Zr2 | 2.50 -0.34 -0.36 | -0.09 0.07 0.10 | 0.18 0.00 | 2.62 2.66", "O5 | -1.91 1.38 -1.11 | -0.11 0.07 -0.13 | 0.03 0.00 | -1.38 -1.33", "O6 | 1.95 0.68 1.41 | 0.19 -0.11 0.30 | 0.01 0.00 | -1.38 -1.37", "O7 | -1.13 -1.29 -1.65 | 0.01 -0.01 -0.01 | 0.00 0.00 | -1.39 -1.40", "O8 | 1.48 -1.68 -1.66 | -0.02 0.07 0.04 | 0.02 0.00 | -1.40 -1.40", "Zr3 | -0.11 -2.68 -0.35 | -0.01 -0.01 0.00 | 0.05 0.00 | 2.71 2.73", "Zr4 | -2.74 -0.33 -0.36 | 0.05 0.04 0.02 | 0.04 0.00 | 2.71 2.64", "O9 | 1.53 3.47 -1.64 | 0.11 0.10 -0.10 | 0.00 0.00 | -1.37 -1.34", "Zr5 | -0.12 2.34 4.70 | -0.02 0.00 -0.01 | 0.00 0.00 | 2.74 2.73"]}, "curves_in_HSE06": {"columns": "x | Q in u½Å | the cell's energy in eV above its own minimum, of H_i–H_i(-1) | of H_i–H_i(-2). Brackets mark a point that the curve leaves out, as one charge's electrons are changing their state there or before it, and a dash one that wasn't obtained.", "points": ["-0.93 | -5.12 | 2.687 | –", "-0.75 | -4.17 | 1.587 | (3.653)", "-0.44 | -2.44 | 0.547 | (2.633)", "-0.22 | -1.24 | 0.162 | (2.137)", "0.00 | 0.00 | 0.000 | 1.667", "0.17 | 0.92 | 0.082 | 1.374", "0.33 | 1.84 | 0.285 | 1.074", "0.50 | 2.77 | 0.568 | 0.731", "0.67 | 3.69 | 0.935 | 0.382", "0.83 | 4.61 | 1.418 | 0.109", "1.00 | 5.53 | 2.047 | 0.000", "1.19 | 6.61 | 2.987 | 0.184", "1.35 | 7.45 | 3.868 | 0.621", "1.51 | 8.34 | (4.913) | 1.417", "1.67 | 9.25 | – | 2.614"]}, "host_crystal": {"primitive_cell_Å": ["0.0000 5.0511 0.0000", "-0.0077 0.0000 5.0781", "5.2654 0.0000 -0.0080"], "supercell_matrix": [[-2, 1, -1], [1, -2, -1], [-1, -2, 1]], "nearest_image_Å": 12.5, "means_over_directions_in_r²SCAN": {"optical_permittivity": 4.88, "static_permittivity": 23.6, "mean_longitudinal_optical_phonon_meV": 83}, "masses_of_one_band_and_valley_in_HSE06": {"electron": {"density_of_states": 1.8, "harmonic_mean": 1.8}, "hole": {"density_of_states": 2.5, "harmonic_mean": 1.7}}}, "notes_on_the_results": {"notes_with_values_in_HSE06_unless_they_name_another_method": ["H_i–H_i(-1) is never the lowest charge (a negative U), by at least 1.22 eV: 0 and -2 are equal at 3.98 eV from the valence band's edge.", "This H_i–H_i(-2) lies 0.96 eV above the lowest that was found at that charge, and so is metastable. The level between the two charges' lowest states is at 2.77 eV from the valence band's edge.", "At the other charge's structure H_i–H_i(-2) has a lower electronic state than the one whose values are given: by 0.13 eV in HISS (net spin 0 μB).", "In HSE06, DD-r²SCAN, HISS and r²SCAN an atom moves by over 0.6 Å, so one straight vibration describes the change only roughly.", "In DD-r²SCAN the carrier moves to other atoms on the way to the valence band, and the curves follow it. Its first orbital might give a lower barrier."]}, "run_times": ["HSE06 relaxation and search for lower electronic states in our DFT code, 4 runs (146 atoms): 28 to 56 s each on one H100.", "HSE06 in our DFT code: both charges' relaxations, the points of both curves, and the searches for lower electronic states (146 atoms): 258 s on one H100.", "HSE06 relaxation of the perfect supercell, and band edges in the primitive cell, in our DFT code (144 atoms): 24 s on one H200.", "HSE06 electron–phonon couplings with the band edges in our DFT code (146 atoms): 151 s on one H100.", "DD-r²SCAN in our DFT code: both charges' relaxations, the points of both curves, and the searches for lower electronic states (146 atoms): 356 s on one H100.", "DD-r²SCAN relaxation of the perfect supercell, and band edges in the primitive cell, in our DFT code (144 atoms): 24 s on one H200.", "HISS in our DFT code: both charges' relaxations, the points of both curves, and the searches for lower electronic states (146 atoms): 386 s on one H100.", "HISS relaxation of the perfect supercell, and band edges in the primitive cell, in our DFT code (144 atoms): 34 s on one H200.", "r²SCAN in our DFT code: both charges' relaxations, the points of both curves, and the searches for lower electronic states (146 atoms): 1,478 s on 32 vCPUs (AMD EPYC 9755).", "r²SCAN relaxation of the perfect supercell, and band edges in the primitive cell, in our DFT code (144 atoms): 17 s on 32 vCPUs (AMD EPYC)."]}